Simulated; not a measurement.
{"material": "amorphous Hf₅₁Mg₃₈Si₁₁ oxide", "family": "amorphous high-κ oxides", "design": {"base": "Hf", "second": "Mg", "second_percent": 38, "third": "Si", "third_percent": 11, "fourth": null, "fourth_percent": 0, "nitrogen": 0}, "nominal_atomic_percent": {"Hf": 19.47, "Mg": 14.5, "O": 61.83, "Si": 4.2}, "method": "One cell of this glass, which learned potentials quenched from the melt and DFT then relaxed. One cell's values scatter about the glass's. Springs kept the hot anions from pairing. So fast a quench leaves more disorder than a real glass has, and the composition may really crystallise or unmix. VASP then calculated the cells in r²SCAN+rVV10 at one k-point, without spin. A cell counts as relaxed if no force is over 0.15 eV/Å. A learned potential proposes how the ions follow a strain or a field, and directions in which it slides are pinned. That can leave one cell's modulus a fifth too high. The moduli are Voigt's averages, an upper bound. Neighbours are counted within 1.32 times the cation's usual distance to its three nearest anions, and their means are over the cations. The mean bond length averages each kind of bond's median. The formation energy is from the elements' crystals and molecules, whose runs had their own cutoff and k-meshes, with no correction. The electrons' responses are plain r²SCAN's. The spectrum is of independent electrons on a finer mesh, with the empty bands raised by HSE06's shift. Tauc's line is fitted where α is 30,000 to 200,000 per cm, and no gap is given where it ends well below the cells' lowest transitions. The index is at 633 nm, from ε∞ in a finite field, with that spectrum's dispersion.", "check_against_measurements": {"summary": "Against measurements on dense films and bulk glasses of oxides and oxynitrides, this method's mean error, and its root-mean-square error in a change, were: density 1% low and 5% (45 cases); Young's modulus 18% low and 21% (29 cases); index 1% high and 3% (34 cases); dielectric constant κ 3% low and 37% (76 cases); Tauc gap 13% low and 23% (31 cases, and 1 with no value). Over amorphous materials of all sorts, they were 1% high and 2% for 50 bond lengths, and 1% high and 13% for 53 coordination numbers. No formation energy or thermal conductivity was compared.", "properties": {"density": {"bar": "met", "least_change_taken_as_resolved": "12%"}, "Young's modulus": {"bar": "missed, with an error in a change of 21% (23% among films), against a bar of 11% and 64% for predicting no change", "least_change_taken_as_resolved": "26%"}, "refractive index": {"bar": "missed, with an error in a change of 4.1% among films, against a bar of 3.5% and 19% for predicting no change", "least_change_taken_as_resolved": "7%"}, "dielectric constant κ": {"bar": "missed, with an error in a change of 37% (45% among films), against a bar of 15% and 90% for predicting no change", "least_change_taken_as_resolved": "57%"}, "Tauc gap": {"bar": "missed, with an error in a change of 23%, against a bar of 9% and 39% for predicting no change", "least_change_taken_as_resolved": "26%"}, "mean bond length": {"bar": "missed, with an error in a change of 2.7% among films, against a bar of 2% and 22% for predicting no change", "least_change_taken_as_resolved": "4%"}, "mean coordination number": {"bar": "missed, with an error in a change of 13% (15% among films), against a bar of 10% and 69% for predicting no change", "least_change_taken_as_resolved": "17%"}}}, "atoms_in_the_cell": {"Hf": 20, "Mg": 15, "O": 63, "Si": 4}, "density_g_per_cm3": 7.027, "youngs_modulus_gpa": 139.124, "mean_coordination": 5.59, "mean_bond_length_angstrom": 2.051, "formation_energy_ev_per_atom": -3.406, "bulk_modulus_gpa": 113.068, "shear_modulus_gpa": 53.719, "failures": [], "structure_from_the_learned_potential": {"cubic_cell_side_angstrom": 10.624, "positions_angstrom": {"Hf": [[6.388, 1.635, 8.333], [4.195, 3.946, 4.201], [9.707, 9.203, 0.599], [1.042, 4.714, 8.241], [3.756, 8.719, 0.875], [0.837, 8.236, 3.264], [3.974, 8.829, 4.157], [2.866, 6.787, 6.352], [3.473, 9.664, 7.91], [8.928, 8.237, 5.358], [1.433, 0.62, 5.722], [9.227, 5.66, 2.551], [4.177, 4.031, 7.727], [6.829, 4.095, 0.079], [7.811, 9.375, 8.234], [9.847, 0.505, 3.703], [7.049, 7.279, 0.131], [9.891, 2.52, 0.142], [7.327, 0.701, 0.803], [6.309, 7.032, 6.421]], "Mg": [[1.546, 3.795, 5.5], [9.77, 5.256, 5.666], [4.362, 1.04, 5.552], [5.947, 6.433, 3.372], [8.788, 6.468, 8.494], [4.836, 6.744, 8.957], [7.836, 3.028, 3.143], [0.42, 8.235, 8.278], [0.863, 6.239, 0.31], [7.11, 0.154, 5.47], [3.83, 5.533, 1.08], [2.852, 2.532, 10.361], [6.707, 9.236, 3.096], [1.758, 0.704, 1.894], [9.309, 2.167, 7.104]], "O": [[3.263, 9.74, 9.874], [4.902, 0.466, 7.543], [10.364, 7.469, 1.523], [2.663, 7.085, 0.718], [6.107, 2.552, 1.555], [2.67, 9.392, 2.56], [7.738, 2.373, 9.998], [3.012, 5.746, 8.263], [5.459, 10.136, 4.556], [7.92, 5.529, 9.926], [7.602, 3.277, 7.152], [3.102, 10.06, 5.651], [7.219, 7.422, 4.46], [7.719, 9.187, 1.295], [5.056, 8.123, 2.55], [1.07, 5.778, 6.311], [7.404, 6.332, 1.905], [6.702, 0.007, 9.587], [5.651, 0.12, 1.914], [10.08, 1.198, 5.589], [2.498, 3.284, 8.58], [0.188, 6.45, 9.02], [5.548, 5.464, 7.507], [4.683, 7.086, 5.091], [0.504, 2.574, 1.845], [0.502, 5.178, 1.976], [9.995, 6.931, 4.092], [2.623, 2.161, 5.809], [1.256, 0.935, 3.774], [7.103, 8.957, 6.418], [1.703, 0.323, 7.861], [9.509, 8.817, 7.272], [5.295, 8.099, 10.436], [9.247, 0.482, 0.226], [5.267, 2.719, 6.411], [2.148, 3.885, 3.591], [4.611, 5.14, 2.775], [8.539, 3.908, 1.374], [8.506, 1.348, 2.441], [6.85, 7.53, 8.476], [8.446, 6.428, 6.53], [7.813, 0.648, 7.292], [5.421, 5.576, 10.586], [0.376, 9.616, 9.653], [0.109, 4.046, 9.914], [2.298, 7.538, 4.434], [7.273, 2.072, 4.817], [9.032, 4.401, 4.027], [1.298, 1.279, 10.497], [10.577, 3.712, 6.816], [3.392, 4.705, 5.871], [2.016, 8.303, 7.328], [8.303, 9.86, 4.191], [10.174, 1.549, 8.761], [4.506, 7.981, 7.414], [3.53, 1.519, 1.308], [8.724, 8.156, 9.785], [4.584, 2.027, 3.67], [0.122, 9.953, 2.191], [0.116, 9.337, 4.758], [5.283, 3.129, 9.285], [6.233, 4.462, 4.792], [2.55, 4.089, 0.928]], "Si": [[4.894, 1.554, 2.139], [6.729, 3.249, 5.789], [0.742, 0.528, 9.162], [1.451, 3.868, 2.118]]}}, "structure_relaxed_by_dft": {"cubic_cell_side_angstrom": 10.61, "positions_angstrom": {"Hf": [[6.395, 1.642, 8.325], [4.176, 3.924, 4.21], [9.689, 9.189, 0.594], [1.036, 4.711, 8.24], [3.749, 8.72, 0.869], [0.839, 8.224, 3.25], [3.973, 8.816, 4.137], [2.869, 6.78, 6.336], [3.482, 9.651, 7.886], [8.933, 8.246, 5.351], [1.441, 0.603, 5.712], [9.202, 5.662, 2.55], [4.164, 4.022, 7.721], [6.81, 4.091, 0.094], [7.802, 9.368, 8.221], [9.857, 0.525, 3.688], [7.03, 7.27, 0.133], [9.865, 2.516, 0.145], [7.31, 0.688, 0.805], [6.314, 7.019, 6.405]], "Mg": [[1.533, 3.777, 5.5], [9.767, 5.269, 5.66], [4.366, 1.03, 5.545], [5.929, 6.409, 3.377], [8.766, 6.456, 8.494], [4.825, 6.729, 8.936], [7.842, 3.026, 3.141], [0.425, 8.221, 8.262], [0.844, 6.211, 0.313], [7.105, 0.157, 5.452], [3.818, 5.532, 1.087], [2.851, 2.527, 10.345], [6.713, 9.187, 3.105], [1.752, 0.705, 1.881], [9.298, 2.164, 7.092]], "O": [[3.253, 9.745, 9.856], [4.913, 0.463, 7.521], [10.325, 7.447, 1.518], [2.645, 7.086, 0.726], [6.1, 2.533, 1.544], [2.67, 9.391, 2.555], [7.736, 2.38, 9.989], [3.004, 5.738, 8.264], [5.464, 10.119, 4.543], [7.922, 5.522, 9.936], [7.588, 3.279, 7.166], [3.117, 10.034, 5.652], [7.22, 7.425, 4.433], [7.702, 9.167, 1.293], [5.051, 8.095, 2.538], [1.073, 5.772, 6.299], [7.366, 6.302, 1.9], [6.697, 0.008, 9.567], [5.624, 0.099, 1.903], [10.087, 1.22, 5.573], [2.481, 3.271, 8.565], [0.177, 6.444, 9.006], [5.529, 5.459, 7.487], [4.681, 7.081, 5.081], [0.487, 2.56, 1.862], [0.494, 5.173, 2.001], [9.986, 6.934, 4.089], [2.634, 2.155, 5.799], [1.288, 0.923, 3.766], [7.103, 8.947, 6.404], [1.708, 0.326, 7.849], [9.513, 8.837, 7.256], [5.273, 8.081, 10.412], [9.224, 0.471, 0.211], [5.261, 2.725, 6.398], [2.147, 3.865, 3.591], [4.608, 5.102, 2.771], [8.527, 3.908, 1.388], [8.504, 1.354, 2.415], [6.842, 7.511, 8.459], [8.447, 6.44, 6.522], [7.811, 0.653, 7.272], [5.403, 5.564, 10.561], [0.375, 9.598, 9.639], [0.124, 4.053, 9.934], [2.294, 7.535, 4.43], [7.274, 2.088, 4.817], [9.023, 4.403, 4.035], [1.292, 1.281, 10.49], [10.545, 3.72, 6.825], [3.378, 4.697, 5.872], [2.016, 8.297, 7.31], [8.311, 9.863, 4.177], [10.156, 1.547, 8.752], [4.507, 7.97, 7.402], [3.516, 1.523, 1.311], [8.703, 8.15, 9.765], [4.589, 2.013, 3.672], [0.121, 9.939, 2.184], [0.133, 9.338, 4.748], [5.266, 3.111, 9.282], [6.221, 4.492, 4.81], [2.535, 4.084, 0.926]], "Si": [[4.885, 1.544, 2.138], [6.726, 3.269, 5.789], [0.744, 0.526, 9.152], [1.44, 3.857, 2.121]]}}, "run_times": ["melt and quench on the learned potential PET-MAD-S 1.6 (with VASP's single points, to correct its pressure), 6 runs (97 to 102 atoms): 5,229 to 5,907 s each on 4 vCPUs (AMD EPYC).", "r²SCAN+rVV10 relaxation in VASP, 6 runs (97 to 102 atoms): 261 to 494 s each on 16 vCPUs (AMD EPYC, Intel Xeon).", "r²SCAN response to a field in VASP, 4 runs (97 to 102 atoms): 828 to 1,333 s each on 16 vCPUs (AMD EPYC, Intel Xeon).", "r²SCAN+rVV10 force constants in VASP, 4 runs (97 to 102 atoms): 527 to 704 s each on 16 vCPUs (AMD EPYC, Intel Xeon).", "r²SCAN+rVV10 elastic constants in VASP, 6 runs (97 to 102 atoms): 849 to 1,782 s each on 16 vCPUs (AMD EPYC).", "HSE06 levels in VASP, 4 runs (97 to 102 atoms): 130 to 245 s each on 16 vCPUs (AMD EPYC, Intel Xeon).", "r²SCAN optical spectrum in VASP, 4 runs (97 to 102 atoms): 472 to 770 s each on 16 vCPUs (AMD EPYC)."]}